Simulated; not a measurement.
{"formula": "InGa4Al", "space_group": "C2/m", "property": "orbital make-up of the electronic states", "method": {"name": "r²SCAN, with Löwdin's projections of the states", "program": "our DFT code", "known_error": "In our tests on 61 crystals, our DFT code and VASP agreed within 0.05 eV on a centre and 1 point on a share nine times in ten, but another choice of orbitals often changes a share by 10 to 60% of itself, and typically moves a centre by 0.1 eV, or by 0.3 for an early metal's d and 0.7 for a metal's p."}, "notes": ["Our DFT code projects the states on free atoms' orbitals, made orthogonal by Löwdin's method, and our own script averages over energy, so counts and shares are approximate.", "A shell's centre is the mean energy of the middle 80% of its filled states, over all its element's atoms, and its marks are the means around their 10% and 90% points. Its count includes its share of the bonds, so a formally empty shell has one too.", "Energies are from the Fermi level, and states are counted down to −17 eV. A shell may have gaps between its marks, so its centre is a mean and needn't be a level. Weight in a distant band can pull a mark far out, and the centre too.", "Densities of states are of both spins, and are converged to about 5%, except beside narrow peaks and in dips. Those at the Fermi level are averaged over about 0.1 eV, so beside a steep edge they take in its tail.", "The rest of the states lies in shells that aren't named, such as most elements' outer s, or in no orbital, as between the atoms.", "These states are calculated without spin–orbit coupling, which would split In 5p."], "caution": "The crystal's structure or ground state is in some doubt; see the notes after the results.", "values": {"filled_shells": {"In 5s": {"electrons_per_atom": 1.1, "centre_eV": -5.08, "lower_mark_eV": -9.5, "upper_mark_eV": -1.0}, "In 5p": {"electrons_per_atom": 1.6, "centre_eV": -4.13, "lower_mark_eV": -9.2, "upper_mark_eV": -0.7}, "Ga 4s": {"electrons_per_atom": 1.1, "centre_eV": -6.1, "lower_mark_eV": -10.0, "upper_mark_eV": -1.5}, "Ga 4p": {"electrons_per_atom": 2.0, "centre_eV": -3.85, "lower_mark_eV": -8.5, "upper_mark_eV": -0.8}, "Al 3p": {"electrons_per_atom": 1.7, "centre_eV": -4.22, "lower_mark_eV": -9.1, "upper_mark_eV": -0.8}}, "states_at_the_fermi_level_per_eV_per_atom": 0.31, "mean_states_per_eV_per_atom_in_ranges_from_the_fermi_level": {"−1.5 to 0 eV": 0.35, "−0.3 to 0 eV": 0.31, "0 to 0.3 eV": 0.31, "0 to 1.5 eV": 0.36}, "shares_at_the_fermi_level_percent": {"Ga 4p": 47, "Ga 4s": 18, "Al 3p": 11, "In 5p": 11, "In 5s": 7, "the rest": 7}, "states_at_the_fermi_level_per_eV_per_atom_of_its_element": {"In 5s": 0.12, "In 5p": 0.2, "Ga 4s": 0.083, "Ga 4p": 0.22, "Al 3p": 0.2}}, "structure": {"cell": {"a": 12.581, "b": 9.331, "c": 4.261, "beta": 96.8}, "sites": [["In", "4i", 0.1206, 0, -0.0424], ["Ga", "4g", 0, 0.2619, 0], ["Ga", "4i", 0.2609, 0, 0.4974], ["Ga", "8j", 0.1325, 0.2554, 0.5231], ["Al", "4i", 0.385, 0, 0.03]], "relaxed_in": "r²SCAN", "starting_structure": "a calculated one from the Alexandria database"}, "ground_state": {"method": "r²SCAN", "program": "our DFT code", "energy_above_hull_meV_per_atom": 80, "magnetic_order": "none"}, "notes_on_the_results": {"notes": ["Within 1.5 eV of the Fermi level the density of states, per eV and atom and averaged over about 0.1 eV, is highest (0.42) at the upper end of that range. Within 1.5 eV of the Fermi level it is lowest (0.30) at +0.30 eV.", "The remaining notes are on the crystal's structure and ground state.", "The crystal's relaxation moved far from the starting structure."]}, "run_times": {"this_property": ["Our DFT code, r²SCAN single point with density of states (12 atoms, 225 k-points, 1,296-point k-mesh for the density of states): 73 s on 16 vCPUs (Intel Xeon)."]}}